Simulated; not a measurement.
{"formula": "CsCdPuS3", "space_group": "Cmcm", "property": "magnetic ground state among collinear orders", "method": {"name": "r²SCAN+rVV10", "program": "dft", "known_error": "On compounds of Ce, Yb and the actinides in our tests, it told rightly whether a magnet has a net moment or is an antiferromagnet in 29 of 41, and gave moments to 30 of 43 that have no magnetic order."}, "notes": ["The moments are spins alone, and a site's is that within a sphere whose radius is about 0.4 of its atom's shortest bond.", "A label such as S2 counts that element's sites, in the structure's order.", "The values with spin–orbit coupling rest on a further run, with no atom moved and the spins started along c. All the others leave it out. A small change in an actinide's spin doesn't show that the coupling matters little.", "A partly filled 5f shell has several states in r²SCAN, and a calculation can end in one that is up to 0.1 eV per atom above the lowest, with another gap and another ranking of the magnetic orders.", "The moments on plutonium are the spins alone, without the orbital moment, which opposes the spin and is usually as large or larger. The real moments on plutonium, and their order, may be quite different, or they may vanish. With five 5f electrons plutonium's real moment is about 1 μB at most, and with six it is zero, so a larger spin here doesn't mean a larger real moment.", "r²SCAN puts the filled 5f levels of plutonium too high and the empty ones too low, so the real gap may be much wider than r²SCAN's."], "caution": "Some of these results are doubtful; see the notes after them.", "structure": {"cell": {"a": 4.204, "b": 15.216, "c": 10.927}, "sites": [["Cs", "4c", 0, 0.2607, 0.25], ["Cd", "4c", 0, 0.5428, 0.25], ["Pu", "4a", 0, 0, 0], ["S", "4c", 0, 0.9438, 0.25], ["S", "8f", 0, 0.3813, 0.5489]], "relaxed_in": "r²SCAN+rVV10", "starting_structure": "a calculated one from the Alexandria database"}, "values": {"magnetic_order": "ferromagnetic", "kind_of_order_is_decided_in_this_method": false, "net_moment_μB_per_formula_unit": 5.0, "magnetisation_T": 0.33, "site_moments_μB": {"Pu": 4.77, "S2": -0.05}, "with_spin_orbit": {"sizes_of_spin_moments_μB": {"Pu": 4.6}, "net_spin_moment_μB_per_formula_unit": 4.86}, "without_it_on_the_same_k_points": {"sizes_of_spin_moments_μB": {"Pu": 4.77}, "net_spin_moment_μB_per_formula_unit": 5.0}, "list_of_orders": [{"order": "spins opposed in none of the Pu–Pu pairs at 4.20 Å, none at 5.46 Å and all at 7.89 Å", "energy_meV_per_magnetic_atom": -0.1}, {"order": "parallel spins", "energy_meV_per_magnetic_atom": 0}, {"order": "spins opposed in none of the Pu–Pu pairs at 4.20 Å, half at 5.46 Å and all at 7.89 Å", "energy_meV_per_magnetic_atom": 2.1}, {"order": "spins opposed in none of the Pu–Pu pairs at 4.20 Å, half at 5.46 Å and none at 7.89 Å", "energy_meV_per_magnetic_atom": 2.1}, {"order": "spins opposed in all of the Pu–Pu pairs at 4.20 Å, all at 5.46 Å and half at 7.89 Å", "energy_meV_per_magnetic_atom": 15.2}]}, "ground_state": {"method": "r²SCAN+rVV10", "program": "dft", "energy_above_hull_meV_per_atom": 1}, "notes_on_the_results": {"notes": ["By their coarse meshes of k-points, the list's energies can be several meV off.", "The magnetic order is undecided, since the lowest states are too close to rank with confidence. One of them has opposed spins and no net moment, and the values are for another. The pairs that S bridges at over 140° are Pu–S–Pu at 5.46 Å (145°).", "This is the lowest state found from ten collinear starts. The list's distances and energies, per Pu, are from rougher runs with fewer k-points, on the structure relaxed from parallel spins. With the full k-points, and relaxed only where that promised a gain, the best other state lies within 0.1 meV per Pu of it. In the rougher runs, an opposed order at +2.1 meV per Pu has a gap in r²SCAN+rVV10 that is 0.16 eV wider than parallel spins'. The list leaves out further states, from +5.6 up."]}}